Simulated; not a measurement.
{"reaction": "AlMe2(O2CH) → AlMe2 + O2CH", "what": "Loss of O2CH from (formato)dimethylaluminium as a radical, in the gas", "ligands": {"Me": "methyl", "O2CH": "formato"}, "about": "Each species is calculated as one uncharged molecule in vacuum, in its lowest form found, whatever its form in a real solid, liquid or vapour. Molecules are chosen to fill series, and some have never been made.", "series": ["Loss of O2CH from MMe2(O2CH) as a radical, in the gas", "Loss of X from AlMe2X as a radical, in the gas"], "method": {"program": "The DFT code, in Gaussian basis sets, with all electrons and scalar relativity (X2C).", "structures": "Shapes, conformers and spins were searched with the learned potential OrbMol-v2. The lowest few of each spin were then relaxed in PBE0-D3(BJ), which also gave the harmonic vibrations. That used x2c-TZVPPall on C and H, and the energies' basis on other atoms.", "energies": "Single points on those structures, each with a search for lower electronic states, in x2c-TZVPPall (quadruple zeta from K on) with added diffuse functions, and with no counterpoise correction. Open shells are unrestricted, and so is a singlet where that lowers it. Each species has the spin that is lowest in ωB97M-V, which is the main method. ωB97M(2) is a double hybrid.", "CCSD(T)": "On restricted Hartree–Fock orbitals, in x2c-TZVPPall, plus MP2's change on going to x2c-QZVPPall with added diffuse functions. Hf to Hg instead have cc-pwCVTZ-PP and cc-pwCVQZ-PP, with core potentials. The valence is correlated, with any shells just under it, and the rest is frozen. It isn't extrapolated to a complete basis. Where CCSD(T)'s reference wasn't Hartree–Fock's lowest determinant, both runs of MP2 kept that reference, by maximum overlap. ", "thermal_terms": "An ideal gas at 1 bar, of rigid rotors with PBE0-D3(BJ)'s unscaled harmonic vibrations. The entropy of modes under about 100 cm⁻¹ is damped by Grimme's formula. Only one conformer counts, so entropies and free energies of floppy molecules are rough. All the methods share these terms, and the spin–orbit shift.", "charges_and_bond_orders": "Intrinsic charges and spin populations come from the DFT code's own form of intrinsic atomic orbitals, and bond orders are Wiberg–Mayer indices in similar orbitals.", "spin_orbit_coupling": "Only degenerate radicals' first-order lowering is counted, from their PBE0 orbitals, or for a free atom from the DFT code's built-in PBE atom."}, "check_against_measurements": "This reaction counts as unchecked, as the check had too few cases like it. On 36 measured main-group bond enthalpies (nearly all to H, halogens or alkyls, and none of them to Ga or In), ωB97M-V is off by a mean of 10 kJ/mol (3.1%), and passes the marks that were set beforehand.", "check_of_the_search": "Of 139 random reactions that were searched again, with 2.5 times the effort and other random starts, 0 of 263 species and 2 of 32 saddles came out over 4 kJ/mol lower. The largest fall in a barrier was 41 kJ/mol (13%). The reaction enthalpies moved by a mean of 0.1 kJ/mol (0.04%). That leaves out 1 whose repeat hadn't ended.", "doubts": ["Some of these results are doubtful; see the notes after them."], "products_less_reactants": {"enthalpy_at_298_K_kJ_per_mol": {"ωB97M-V": 596.5, "PBE0-D3(BJ)": 552.7, "r²SCAN-D4": 539.4, "ωB97M(2)": 588.8, "CCSD(T)": 593.3}, "agreement": "The 5 values agree on its sign. They span 57 kJ/mol, or 10% of ωB97M-V's.", "its_parts_kJ_per_mol": {"ωB97M-V electronic energy": 618.5, "spin–orbit shift": 0.0, "PBE0-D3(BJ) zero-point energy": -25.9, "heating to 298 K": 4.0}, "PBE0-D3(BJ)_entropy_at_298_K_J_per_mol_K": 189, "ωB97M-V_Gibbs_energy_at_1_bar_kJ_per_mol": {"298 K": 540, "500 K": 502, "700 K": 464}, "D3(BJ)_dispersion's_part_of_PBE0's_value_kJ_per_mol": 5.7}, "the_broken_bond_in_PBE0-D3(BJ)": {"ligand": "O2CH", "binds": "by 2 of its 2 possible donor atoms", "distances_Å": {"Al–O": [1.936, 1.936]}, "sum_of_those_bonds'_orders": 0.77, "ligand's_intrinsic_charge_e": -0.49, "ligand's_Bader_charge_e": -0.89, "electronic_energy_to_part_the_unrelaxed_fragments_kJ_per_mol": 589, "their_relaxation_afterwards_kJ_per_mol": {"the rest": -3, "the ligand": -11}}, "ceilings_on_the_rate": {"method": "A rough ceiling, as no path was searched: the equilibrium constant, times the rate at which the two products would rejoin if every collision of hard spheres 5 Å across did so, and at most kT/h. A barrier to rejoining, a change of spin or the need to line up makes the real rate lower, perhaps by powers of ten. It's the forward rate alone, in the high-pressure limit, so a small molecule at a reactor's pressure can be far slower, and a surface far faster. The rates aren't checked against measurements, and an error of 10 kJ/mol changes one 8-fold at 300 °C. The methods share their entropies, whose error can be tenfold too, and isn't in the spread.", "200 °C": {"log10_of_the_rate_per_s": {"ωB97M-V": -46.1, "PBE0-D3(BJ)": -41.3, "r²SCAN-D4": -39.8, "ωB97M(2)": -45.2, "CCSD(T)": -45.7}, "spread_across_methods_in_powers_of_ten": 6.3, "in_ωB97M-V": {"set_by": "the products' parting", "ΔH_kJ_per_mol": 596, "log10_of_the_prefactor_of_exp(−ΔH/RT)_per_s": 19.7}}, "300 °C": {"log10_of_the_rate_per_s": {"ωB97M-V": -34.6, "PBE0-D3(BJ)": -30.6, "r²SCAN-D4": -29.4, "ωB97M(2)": -33.9, "CCSD(T)": -34.4}, "spread_across_methods_in_powers_of_ten": 5.2, "in_ωB97M-V": {"set_by": "the products' parting", "ΔH_kJ_per_mol": 596, "log10_of_the_prefactor_of_exp(−ΔH/RT)_per_s": 19.7}}, "400 °C": {"log10_of_the_rate_per_s": {"ωB97M-V": -26.6, "PBE0-D3(BJ)": -23.2, "r²SCAN-D4": -22.2, "ωB97M(2)": -26.0, "CCSD(T)": -26.4}, "spread_across_methods_in_powers_of_ten": 4.4, "in_ωB97M-V": {"set_by": "the products' parting", "ΔH_kJ_per_mol": 595, "log10_of_the_prefactor_of_exp(−ΔH/RT)_per_s": 19.6}}}, "species": [{"species": "AlMe2(O2CH)", "name": "(formato)dimethylaluminium", "formula": "C3H7AlO2", "spin": "singlet", "starts_relaxed": {"by the learned potential": 24, "by DFT, until clearly higher": 1}, "in_PBE0-D3(BJ)": {"bonds_to_the_centre": [{"ligand": "Me", "count": 2, "distances_Å": {"Al–C": 1.944}, "bond_order": 0.82, "relaxed_force_constant_N_per_m": 238, "ligand's_intrinsic_charge_e": -0.39}, {"ligand": "O2CH", "count": 1, "binds": "by 2 of its 2 possible donor atoms", "distances_Å": {"Al–O": [1.936, 1.936]}, "sum_of_those_bonds'_orders": 0.77, "ligand's_intrinsic_charge_e": -0.49}], "angles_degrees": {"C–Al–C": [126], "C–Al–O": [112], "O–Al–O": [68]}, "centre's_charge_e": {"intrinsic": 1.27, "Bader": 2.39}, "dipole_moment_D": 1.04, "highest_filled_level_eV": -7.69, "orbital_gap_eV": 6.88, "zero_point_energy_kJ_per_mol": 251.9, "entropy_at_298_K_J_per_mol_K": 370, "strongest_harmonic_infrared_bands_[cm⁻¹,km/mol]": [[736, 311], [1226, 64], [1433, 101], [1622, 303], [3112, 57]], "atoms_Å": "Al 0.000 0.000 0.000; C -0.160 -1.922 -0.244; H 0.783 -2.430 -0.024; H -0.912 -2.348 0.426; H -0.444 -2.186 -1.265; C 0.483 0.913 1.646; H 0.505 1.999 1.528; H 1.470 0.601 1.998; H -0.225 0.685 2.449; O 0.753 0.868 -1.558; C -0.411 1.291 -1.797; O -1.339 0.973 -1.004; H -0.612 1.918 -2.670"}}, {"species": "AlMe2", "name": "dimethylaluminium", "formula": "C2H6Al", "spin": "doublet", "⟨S²⟩_in_ωB97M-V": 0.751, "starts_relaxed": {"by the learned potential": 16, "by DFT, until clearly higher": 1}, "in_PBE0-D3(BJ)": {"bonds_to_the_centre": [{"ligand": "Me", "count": 2, "distances_Å": {"Al–C": 1.969}, "bond_order": 0.87, "relaxed_force_constant_N_per_m": 207, "ligand's_intrinsic_charge_e": -0.38}], "angles_degrees": {"C–Al–C": [118]}, "centre's_charge_e": {"intrinsic": 0.76, "Bader": 1.49}, "centre's_intrinsic_spin_population": 0.82, "dipole_moment_D": 0.43, "highest_filled_level_eV": -4.98, "orbital_gap_eV": 3.22, "zero_point_energy_kJ_per_mol": 182.5, "entropy_at_298_K_J_per_mol_K": 312, "strongest_harmonic_infrared_bands_[cm⁻¹,km/mol]": [[672, 60], [738, 74], [1185, 15], [3021, 20], [3096, 20]], "atoms_Å": "Al 0.000 0.000 0.000; C 1.318 0.238 1.444; H 0.907 0.658 2.362; H 1.767 -0.732 1.685; H 2.128 0.891 1.100; C 0.656 -0.666 -1.733; H 1.182 -1.616 -1.586; H -0.125 -0.820 -2.479; H 1.383 0.043 -2.143"}}, {"species": "O2CH", "name": "the neutral radical of the formato ligand", "formula": "CHO2", "smiles": "[O]C=O", "spin": "doublet", "⟨S²⟩_in_ωB97M-V": 0.756}], "notes_on_the_results": {"doubts": ["CCSD(T) is unsure for O2CH, whose T1 diagnostic is 0.050.", "The DFT code warned of O2CH in CCSD(T) (other roots, reference not lowest), so that method's value is less sure."]}, "run_times": ["search over shapes, conformers and spins, with the learned potential OrbMol-v2, 3 runs (4 to 13 atoms): 10 to 69 s each on 4 vCPUs (AMD EPYC).", "PBE0-D3(BJ) relaxations and vibrations, in the DFT code, 3 runs (4 to 13 atoms): 30 to 125 s each on 4 vCPUs (AMD EPYC).", "single points in four functionals, with PBE0's charges and bond orders, in the DFT code, 3 runs (4 to 13 atoms): 21 to 94 s each on 4 vCPUs (AMD EPYC).", "CCSD(T) in a triple-zeta basis, and MP2 in a quadruple-zeta one, in the DFT code (13 atoms): 57 s on 16 vCPUs (AMD EPYC).", "CCSD(T) in a triple-zeta basis, and MP2 in a quadruple-zeta one, in the DFT code (9 atoms): 18 s on 8 vCPUs (AMD EPYC).", "CCSD(T) in a triple-zeta basis, and MP2 in a quadruple-zeta one, in the DFT code, 2 runs (4 atoms): 28 to 47 s each on 4 vCPUs (AMD EPYC, Intel Xeon).", "PBE0-D3(BJ) single points of the two unrelaxed fragments, in the DFT code (9 atoms): 10 s on 4 vCPUs (AMD EPYC)."]}